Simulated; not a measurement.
{"formula": "Fe3O2(PO4)2", "space_group": "P2_1/c", "property": "magnetic ordering temperature, exchange couplings and magnons", "method": {"name": "r²SCAN+U (U = 2.5 eV on Fe) fit to collinear orders' energies, with a classical Monte Carlo", "program": "The DFT code and UppASD 6.0.2", "known_error": "On oxides and fluorides with a U it was mostly too low, and came within a quarter of the measured ordering temperature for 7 of 9 in our first test but only 1 of 11 in a second, where it gave 0.1 to 2 times the measured one, and it was far too high for a ferromagnetic iodide."}, "notes": ["These values belong to the calculated collinear order, which may well not be the real one, and another order would have others.", "The couplings are from the energies of collinear orders, with the relaxed crystal held. 23 runs were made, in cells of up to 60 atoms. The k-meshes have 18 to 36 points. The order's distortion, which is averaged out of the structure, is left out of these runs too. It lowers the calculated order, so the model can understate that order's stability and its ordering temperature.", "The model leaves out anisotropy, which can hold a collinear order against a small gain.", "The Curie–Weiss temperature is much rougher than an ordering temperature, and can have the wrong sign where couplings compete.", "A coupling's neighbours are the number of such pairs that an atom of its first site has, on average.", "With a U the couplings and magnons may still be too strong. Classical spins order too low, which can hide that in the temperature.", "An element's sites are numbered as they come in the structure.", "The remaining notes are on the crystal's structure and ground state.", "In our tests on oxides, the gap in r²SCAN with a U missed measured ones by 0.5 eV on average, and was about as often too wide as too narrow.", "r²SCAN+U can choose the wrong magnetic order, or give one to a crystal that really has none."], "caution": "Some of these results are doubtful; see the notes after them.", "values": {"neel_temperature_K": null, "mean_field_temperature_K": null, "curie_weiss_temperature_K": -286, "model_keeps_the_order": false, "magnon_bandwidth_meV": null, "mean_spins_with_what_they_induce_μB": {"Fe1": 4.0, "Fe2": 5.0}, "chief_couplings": [{"pair": "Fe1–Fe2", "distance_Å": 2.84, "neighbours": 2, "spins": "half opposed", "J_meV": -6.2}, {"pair": "Fe1–Fe2", "distance_Å": 3.45, "neighbours": 2, "spins": "half opposed", "J_meV": -9.0}, {"pair": "Fe1–Fe2", "distance_Å": 5.15, "neighbours": 2, "spins": "half opposed", "J_meV": -0.6}, {"pair": "Fe1–Fe2", "distance_Å": 5.31, "neighbours": 2, "spins": "half opposed", "J_meV": -0.6}, {"pair": "Fe1–Fe2", "distance_Å": 5.88, "neighbours": 2, "spins": "half opposed", "J_meV": -0.6}, {"pair": "Fe1–Fe2", "distance_Å": 6.41, "neighbours": 2, "spins": "half opposed", "J_meV": 0.6}, {"pair": "Fe2–Fe2", "distance_Å": 3.69, "neighbours": 2, "spins": "opposed", "J_meV": -26.7}, {"pair": "Fe2–Fe2", "distance_Å": 4.78, "neighbours": 1, "spins": "opposed", "J_meV": -1.8}, {"pair": "Fe2–Fe2", "distance_Å": 5.14, "neighbours": 1, "spins": "opposed", "J_meV": -2.6}, {"pair": "Fe2–Fe2", "distance_Å": 5.14, "neighbours": 2, "spins": "parallel", "J_meV": -1.4}, {"pair": "Fe2–Fe2", "distance_Å": 5.2, "neighbours": 2, "spins": "parallel", "J_meV": -1.7}, {"pair": "Fe2–Fe2", "distance_Å": 5.35, "neighbours": 1, "spins": "opposed", "J_meV": -0.39}, {"pair": "Fe2–Fe2", "distance_Å": 5.68, "neighbours": 1, "spins": "opposed", "J_meV": -1.5}, {"pair": "Fe2–Fe2", "distance_Å": 6.49, "neighbours": 2, "spins": "opposed", "J_meV": -3.0}, {"pair": "Fe1–Fe1", "distance_Å": 5.15, "neighbours": 4, "spins": "opposed", "J_meV": 0.38}]}, "structure": {"cell": {"a": 7.351, "b": 7.249, "c": 7.329, "beta": 118.24}, "sites": [["Fe", "2a", 0, 0, 0], ["Fe", "4e", 0.2583, 0.2226, 0.774], ["P", "4e", 0.2541, 0.633, 0.9935], ["O", "4e", 0.0715, 0.7285, 0.4069], ["O", "4e", 0.2124, 0.5093, 0.8054], ["O", "4e", 0.2004, 0.1468, -0.0044], ["O", "4e", 0.252, 0.5168, 0.1646], ["O", "4e", 0.4527, 0.7406, 0.0668]], "relaxed_in": "r²SCAN+U (U = 2.5 eV on Fe)", "starting_structure": "a calculated one from the Materials Project"}, "ground_state": {"method": "r²SCAN+U", "program": "dft", "energy_above_hull_meV_per_atom": 59, "magnetic_order": "antiferromagnetic"}, "notes_on_the_results": {"notes": ["They are fitted to E = −Σ J e·e over pairs of unit vectors, so a positive J favours parallel spins. There are 16 couplings, out to 6.5 Å, which take in those of longer bonds. Of the couplings, 1 is too small to tell from none, and taken as none. The fit misses the energies by 0.15 meV per spin, where those energies span 56 meV per spin. One of the orders lies 1.8 meV per spin below the calculated order.", "All of one atom's couplings add up to: Fe1 −1.52, Fe2 +59.2 meV. In such a sum each counts as positive where it favours this order. In the model, parallel spins lie 54 meV per spin above this order, with the structure held.", "Cooled in UppASD, the model ends in a spiral or canted state, 2.4 meV per spin below this order. That gain is 11.0% of the cooled state's energy. In that state the Fe1–Fe2 pairs at 2.84 Å that are opposed in this order have a mean cosine of +0.55, and the Fe1–Fe2 pairs at 3.45 Å that are parallel in this order have a mean cosine of −0.69.", "In a classical Monte Carlo (UppASD) the cooled state orders at 57 K, against 230 K in mean field. Since that state isn't the collinear order that was calculated, neither of its temperatures is given as a value.", "With the same couplings, quantum spins that all had one S would have mean-field and Curie–Weiss temperatures (S + 1)/S times as large as these classical ones. But the model's moments differ in size, and if the real spins do too, no such factor holds.", "The remaining notes are on the crystal's structure and ground state.", "Learned potentials relaxed some other structures of this formula and put them higher, and DFT didn't calculate them, so one may still be lower.", "In its magnetic order, a distortion shifts atoms by up to 0.02 Å, which is averaged out in the structure that is given."]}, "run_times": {"this_property": ["r²SCAN+U single point, 23 runs (spin-polarised): from 13 s (30 atoms, 36 k-points) to 43 s (60 atoms, 18 k-points) on 16 vCPUs (AMD EPYC), summing to 9.4 min.", "UppASD, classical Heisenberg Monte Carlo temperature scan with the model's ground state (6 spins and 52 couplings per cell, supercells of some thousands of spins): 80 s on 16 vCPUs (AMD EPYC).", "Together these used 2.9 vCPU-hours."]}}